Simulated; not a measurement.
{"formula": "YSc3Al4", "space_group": "Pmma", "property": "relaxed structure and formation energy", "method": {"name": "r²SCAN", "program": "dft", "known_error": "On alloys and other crystals with few anions or none in our tests, it missed measured formation enthalpies by 0.05 eV per atom and volumes by 1.5% on average. Its competing phases and elements may have used any of our builds. Put on one zero, their energies agreed within 0.13 meV per atom in nine of ten, but about one magnetic run in fifty ended in another state."}, "notes": ["DFT took every step of the relaxation. No distortion of lower symmetry was looked for, except any that an order of spins or orbitals brings, so the crystal may be unstable against one.", "The hull is built from a list of measured and predicted phases of these elements, in the same method. Most of those were relaxed by a learned potential and then loosely by DFT, which in a few left the potential's cell as it was.", "In our tests the cohesive energies of 22 transition metals missed by 0.4 eV per atom on average, and a compound carries its elements' errors in proportion.", "The states at the Fermi level are averaged over about 0.1 eV.", "A label such as Sc1 counts that element's sites, in the structure's order.", "The formation energy is relative to hcp Y (ferromagnetic in r²SCAN, unlike the real metal; the moments lower that metal by about 40 meV per Y atom), hcp Sc (ferromagnetic in r²SCAN, unlike the real metal; the moments lower that metal by about 40 meV per Sc atom) and fcc Al."], "caution": "Some of these results are doubtful; see the notes after them.", "values": {"formation_energy_eV_per_atom": -0.449, "energy_above_hull_meV_per_atom": 32, "cohesive_energy_eV_per_atom": 4.27, "band_gap_eV": 0.0, "states_at_fermi_level_per_eV_per_atom": 0.55, "unenhanced_sommerfeld_coefficient_mJ_per_K2_per_mol_of_atoms": 1.28, "density_g_per_cm3": 3.39, "volume_Å3_per_atom": 20.3, "magnetic_order": "none", "dimensions_of_bonding": 3, "is_polar": false, "nearest_neighbours_Å": {"Sc–Al": 2.94, "Y–Al": 3.08}, "neighbours": {"Y": "8 Al (4 at 3.08 and 4 at 3.09 Å) and 4 Sc at 3.21 Å [cuboctahedron]", "Sc1": "8 Al (4 at 2.95 and 4 at 2.98 Å), 2 Sc at 3.12 Å and 2 Y at 3.21 Å [cuboctahedron]", "Sc2": "8 Al (2 at 2.94, 4 at 3.04 and 2 at 3.26 Å), 2 Y at 3.21 Å and 2 Sc at 3.22 Å [anticuboctahedron]", "Sc3": "8 Al (2 at 2.94, 4 at 2.95 and 2 at 3.01 Å) and 4 Sc (2 at 3.12 and 2 at 3.22 Å) [anticuboctahedron]", "Al1": "6 Sc (2 at 2.95, 2 at 2.98 and 2 at 3.04 Å), 3 Al (1 at 3.00 and 2 at 3.09 Å) and 2 Y at 3.09 Å", "Al2": "6 Sc at 2.94 to 3.26 Å, 3 Al (1 at 2.98 and 2 at 3.09 Å) and 2 Y at 3.08 Å"}, "lowest_mixture_of_other_formulas": [{"formula": "ScAl", "space_group": "Pbam", "share_of_atoms": 0.625, "formation_energy_eV_per_atom": -0.479, "structure_is_from": "OQMD"}, {"formula": "Y2ScAl3", "space_group": "P6_3/mmc", "share_of_atoms": 0.375, "formation_energy_eV_per_atom": -0.486, "structure_is_from": "our own calculations"}], "energy_above_that_mixture_meV_per_atom": 32}, "structure": {"cell": {"a": 9.815, "b": 6.426, "c": 5.149}, "sites": [["Y", "2a", 0, 0, 0], ["Sc", "2b", 0, 0.5, 0], ["Sc", "2e", 0.25, 0, 0.4022], ["Sc", "2f", 0.25, 0.5, 0.3731], ["Al", "4h", 0, 0.2669, 0.5], ["Al", "4k", 0.25, 0.2678, 0.8648]], "relaxed_in": "r²SCAN", "before_relaxation": {"source": "a calculated one from the Alexandria database", "space_group": "Pmma", "cell": {"a": 9.828, "b": 6.479, "c": 5.124}, "sites": [["Y", "2a", 0, 0, 0], ["Sc", "2b", 0, 0.5, 0], ["Sc", "2e", 0.25, 0, 0.4086], ["Sc", "2f", 0.25, 0.5, 0.3813], ["Al", "4h", 0, 0.2662, 0.5], ["Al", "4k", 0.25, 0.2661, 0.8739]]}}, "notes_on_the_results": {"notes": ["Started from a learned potential's guess instead, DFT relaxes the crystal into another form, which isn't clearly lower.", "Another structure of this formula, one from Alexandria in space group P4/mmm, lies 3 meV per atom above the crystal, which counts as a tie, and has nearly the same volume.", "No lower state came from starting with parallel or opposed spins."]}, "run_times": {"relaxation_and_ground_state": ["The learned potential PET-MAD, first guess at the structure, which DFT may not use (16 atoms): 12 s on 4 vCPUs (AMD EPYC).", "r²SCAN single point, 4 runs (16 atoms): from 13 s (108 k-points, light settings) to 20 s (36 k-points, spin-polarised) on 4 vCPUs (AMD EPYC), summing to 65 s.", "r²SCAN single point, 12 runs: from 8 s (16 atoms, 108 k-points, spin-polarised, light settings) to 44 s (32 atoms, 54 k-points, spin-polarised, light settings) on 16 vCPUs, summing to 3.1 min.", "r²SCAN relaxation, 4 runs (16 atoms): from 9 s (48 k-points, 5 steps) to 14 s (280 k-points, 4 steps) on 16 vCPUs (AMD EPYC), summing to 50 s.", "r²SCAN single point with band energies (16 atoms, 144 k-points, bands at 150 k-points): 13 s on 16 vCPUs (AMD EPYC).", "Together these used 72 vCPU-minutes."]}}